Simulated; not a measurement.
{"formula": "C16H6S6", "space_group": "C2/c", "property": "spin–orbit splittings at the band edges", "method": {"name": "r²SCAN with spin–orbit coupling", "program": "dft", "known_error": "In our tests on 11 semiconductors with no atom heavier than tellurium, r²SCAN's split-off energies were typically 5% under the measured ones (in Carrier and Wei, arXiv:cond-mat/0403409), while its gaps are usually too narrow, and its spin splittings have had only one test against measurement (Sakano et al., arXiv:1205.3005)."}, "notes": ["The bands, and so the gap, were made self-consistent with spin–orbit coupling, with no atom moved.", "The crystal has an inversion, which with time reversal keeps every level twofold, so no band's spins are split.", "Coordinates of k are in the reciprocal axes of the conventional cell."], "caution": "The crystal's structure or ground state is in some doubt; see the notes after the results.", "structure": {"cell": {"a": 33.444, "b": 3.841, "c": 11.04, "beta": 101.06}, "sites": [["C", "8f", 0.0354, 0.159, 0.4045], ["C", "8f", 0.0514, 0.3023, 0.5168], ["C", "8f", 0.0943, 0.3154, 0.5358], ["C", "8f", 0.1105, 0.1822, 0.4376], ["C", "8f", 0.1534, 0.2012, 0.4604], ["C", "8f", 0.1693, 0.3476, 0.5756], ["C", "8f", 0.212, 0.377, 0.6012], ["C", "8f", 0.229, 0.2531, 0.5052], ["H", "8f", 0.0036, 0.1131, 0.3661], ["H", "8f", 0.0332, 0.3953, 0.5812], ["H", "8f", 0.2296, 0.4899, 0.6846], ["S", "8f", 0.072, 0.04, 0.3216], ["S", "8f", 0.1316, 0.4602, 0.6565], ["S", "8f", 0.192, 0.0944, 0.3839]], "relaxed_in": "r²SCAN+rVV10", "starting_structure": "a measured one from the Crystallography Open Database"}, "values": {"r²SCAN_gap_without_the_coupling_eV": 1.58, "r²SCAN_gap_with_the_coupling_eV": 1.58, "valence_top_at": "near k = (0.94, 0, 0.06)", "conduction_bottom_at": "zone-boundary point k = (0.5, 0.5, −0.5)", "valence_spin_splitting_meV": 0, "valence_spin_splitting_coefficient_α_eV_Å": 0, "conduction_spin_splitting_meV": 0, "conduction_spin_splitting_coefficient_α_eV_Å": 0}, "ground_state": {"method": "r²SCAN+rVV10", "program": "dft", "energy_above_hull_meV_per_atom": 229, "magnetic_order": "none"}, "notes_on_the_results": {"notes": ["Without the coupling, neither edge is a threefold level that lies clear of the other bands, so no split-off energy is given.", "The remaining notes are on the crystal's structure and ground state.", "In our tests on crystals of molecules, so narrow a gap in r²SCAN+rVV10 was typically 25 to 40% narrower than HSE06's, which may itself be too narrow."]}, "run_times": {"this_property": ["r²SCAN single point, 2 runs (56 atoms): 9 s (60 k-points) and 10 s (20 k-points) on 16 vCPUs.", "r²SCAN single point with band energies, 2 runs (56 atoms, 20 k-points): 23 s (bands at 18 k-points) and 54 s (bands at 40 k-points) on 16 vCPUs (Intel Xeon).", "r²SCAN+SOC single point with band energies (56 atoms, 20 k-points, with a search for the band edges over many further k-points): 27 s on 16 vCPUs (AMD EPYC).", "Together these used 33 vCPU-minutes."]}}